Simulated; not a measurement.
{"formula": "SrH2", "space_group": "P6_3/mmc", "property": "orbital make-up of the electronic states", "method": {"name": "r²SCAN, with Löwdin's projections of the states", "program": "our DFT code", "known_error": "In our tests on 61 crystals, our DFT code and VASP agreed within 0.05 eV on a centre and 1 point on a share nine times in ten, but another choice of orbitals often changes a share by 10 to 60% of itself, and typically moves a centre by 0.1 eV, or by 0.3 for an early metal's d and 0.7 for a metal's p."}, "notes": ["Our DFT code projects the states on free atoms' orbitals, made orthogonal by Löwdin's method, and our own script averages over energy, so counts and shares are approximate.", "A shell's centre is the mean energy of the middle 80% of its filled states, over all its element's atoms, and its marks are the means around their 10% and 90% points. Its count includes its share of the bonds, so a formally empty shell has one too.", "Energies are from the valence-band top, and states are counted down to −12 eV. A shell may have gaps between its marks, so its centre is a mean and needn't be a level. Weight in a distant band can pull a mark far out, and the centre too.", "The shares of the highest filled and the lowest empty state are means over any states that are degenerate with them. Those within 0.3 eV can differ, since a flatter band nearby can outweigh that state.", "The rest of the states lies in shells that aren't named, such as most elements' outer s, or in no orbital, as between the atoms. Most metals' empty p shells aren't projected on, so their neighbours' counts and shares take in part of that weight.", "The empty d shell of Sr is projected on for the shares, and not for the counts.", "The d shell of Sr is wide enough to take in part of the neighbours' states, so its weight in the filled states can be too high.", "The remaining notes are on the crystal's structure and ground state.", "A real form can lie above another if it is made at high pressure or temperature. DFT can also misrank two forms, as r²SCAN puts rutile above anatase, and hcp Co above bcc.", "The gap in r²SCAN is typically 20 to 30% too narrow, by our tests."], "structure": {"cell": {"a": 4.107, "c": 5.698}, "sites": [["Sr", "2c", "1/3", "2/3", 0.25], ["H", "2a", 0, 0, 0], ["H", "2d", "1/3", "2/3", 0.75]], "relaxed_in": "r²SCAN", "starting_structure": "a calculated one from the Materials Project"}, "values": {"filled_shells": {"H 1s": {"electrons_per_atom": 1.6, "centre_eV": -2.66, "lower_mark_eV": -3.9, "upper_mark_eV": -1.6}}, "shares_within_0.3_eV_of_the_valence_band_top_percent": {"H 1s": 92, "Sr 4d": 6, "the rest": 1}, "shares_within_0.3_eV_of_the_conduction_band_bottom_percent": {"Sr 4d": 82, "H 1s": 2, "the rest": 16}, "shares_of_the_highest_filled_state_percent": {"H 1s": 98, "Sr 4d": 1, "the rest": 1}, "shares_of_the_lowest_empty_state_percent": {"Sr 4d": 83, "the rest": 17}}, "ground_state": {"method": "r²SCAN", "program": "our DFT code", "energy_above_hull_meV_per_atom": 45, "magnetic_order": "none"}, "notes_on_the_results": {"notes": ["The remaining notes are on the crystal's structure and ground state.", "The crystal's relaxation began in space group Cmcm with 6 atoms in the primitive cell, and ended within 0.03 Å of the higher symmetry of space group P6_3/mmc.", "The crystal lies 45 meV per atom above another structure of this formula, a measured one (COD 4030810) in space group Pnma."]}, "run_times": {"this_property": ["Our DFT code, r²SCAN single point with density of states, 2 runs (6 atoms, 245 k-points, 2,560-point k-mesh for the density of states): 6 s each on 16 vCPUs (AMD EPYC).", "Of these, the runs added for the analysis of the shells (methods run: r²SCAN) used 96 vCPU-seconds.", "Of these, the runs added for the analysis of the band edges (methods run: r²SCAN) used 96 vCPU-seconds.", "A calculation may also rest on runs that weren't added for it."]}}